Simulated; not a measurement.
{"formula": "LaCr2P2", "space_group": "I4/mmm", "property": "relaxed structure and formation energy", "method": {"name": "r²SCAN", "program": "dft", "known_error": "On magnetic metals in our tests, it missed measured formation enthalpies by 0.08 eV per atom and volumes by 2% on average. Its competing phases and elements may have used any of our builds. Put on one zero, their energies agreed within 0.13 meV per atom in nine of ten, but about one magnetic run in fifty ended in another state."}, "notes": ["A learned potential took the relaxation's first steps, and DFT finished it. No distortion of lower symmetry was looked for, except any that an order of spins or orbitals brings, so the crystal may be unstable against one.", "The hull is built from a list of measured and predicted phases of these elements, in the same method. Most of those were relaxed by a learned potential and then loosely by DFT, which in a few left the potential's cell as it was.", "In our tests the cohesive energies of 22 transition metals missed by 0.4 eV per atom on average, and a compound carries its elements' errors in proportion.", "The states at the Fermi level are averaged over about 0.1 eV.", "Our list of phases has no other structure of this formula, so none was compared.", "r²SCAN puts the magnetic metals Cr, Fe and Co too low in energy beside many of their compounds, so one that has been made can seem unstable, most of all where that element is among its competing phases. In our tests, the formation energies of CoSb, Co₂P, Zr₂Co, HfCo₂, FeGe, FeSi and Cr₃Si lay about 0.1 to 0.2 eV per atom above measured ones, but those of Pt's alloys with Cr or Fe (CrPt₃, FePt, FePt₃ and Fe₃Pt) lay about as far below.", "r²SCAN can give a metal moments that are too large, or that the real one lacks, and can choose the wrong order.", "r²SCAN's large moments on Cr made several metals' volumes over 5% too large in our tests."], "structure": {"cell": {"a": 3.928, "c": 11.724}, "sites": [["La", "2a", 0, 0, 0], ["Cr", "4d", 0, 0.5, 0.25], ["P", "4e", 0, 0, 0.3673]], "relaxed_in": "r²SCAN", "before_relaxation": {"source": "a calculated one from the Alexandria database", "space_group": "I4/mmm", "cell": {"a": 3.802, "c": 11.776}, "sites": [["La", "2a", 0, 0, 0], ["Cr", "4d", 0, 0.5, 0.25], ["P", "4e", 0, 0, 0.3614]]}}, "values": {"formation_energy_eV_per_atom": -0.953, "energy_above_hull_meV_per_atom": 20, "cohesive_energy_eV_per_atom": 4.49, "band_gap_eV": 0.0, "states_at_fermi_level_per_eV_per_atom": 0.49, "unenhanced_sommerfeld_coefficient_mJ_per_K2_per_mol_of_atoms": 1.15, "density_g_per_cm3": 5.6, "volume_Å3_per_atom": 18.09, "magnetic_order": "antiferromagnetic", "kind_of_order_is_decided_in_this_method": true, "net_moment_μB_per_formula_unit": 0.0, "dimensions_of_bonding": 3, "is_polar": false, "nearest_neighbours_Å": {"Cr–P": 2.4, "La–P": 3.18}, "neighbours": {"La": "8 P at 3.18 Å, 8 Cr at 3.53 Å and 4 La at 3.93 Å [distorted LaP₈ cube]", "Cr": "4 P at 2.40 Å, 4 Cr at 2.78 Å and 4 La at 3.53 Å [CrP₄ tetrahedron]", "P": "4 Cr at 2.40 Å and 4 La at 3.18 Å"}, "lowest_mixture_of_other_formulas": [{"formula": "Cr2P", "space_group": "P-62m", "share_of_atoms": 0.6, "formation_energy_eV_per_atom": -0.406, "structure_is_from": "the Materials Project"}, {"formula": "LaP", "space_group": "Fm-3m", "share_of_atoms": 0.4, "formation_energy_eV_per_atom": -1.823, "structure_is_from": "the Materials Project"}], "energy_above_that_mixture_meV_per_atom": 20}, "notes_on_the_results": {"notes": ["Through its 8 P, La shares faces with 4 La, edges with 4 La and 8 Cr, and corners with 16 Cr. Through its 4 P, Cr shares edges with 4 La and 4 Cr, and corners with 8 La and 4 Cr (Cr–P–Cr 110°).", "The formation energy is relative to double hcp La, antiferromagnetic bcc Cr and black P (measured enthalpies usually start from red P or else from white P, which lies higher)."]}, "run_times": {"relaxation_and_ground_state": ["The learned potential PET-OMat, first guess at the structure, which DFT may not use (5 atoms): 8 s on 4 vCPUs (Intel Xeon).", "r²SCAN single point, 19 runs: from 5 s (5 atoms, 512 k-points, light settings) to 26 s (5 atoms, 1,568 k-points, spin-polarised) on 4 vCPUs (AMD EPYC), summing to 3.6 min.", "r²SCAN single point, 6 runs (spin-polarised): from 8 s (10 atoms, 288 k-points, light settings) to 23 s (20 atoms, 392 k-points) on 16 vCPUs (AMD EPYC), summing to 74 s.", "r²SCAN relaxation, 3 runs (5 atoms, spin-polarised): from 15 s (400 k-points, 6 steps) to 18 s (400 k-points, 5 steps) on 4 vCPUs (AMD EPYC), summing to 51 s.", "r²SCAN relaxation, 3 runs (spin-polarised): from 11 s (10 atoms, 200 k-points, 7 steps) to 19 s (20 atoms, 100 k-points, 6 steps) on 16 vCPUs (AMD EPYC), summing to 43 s.", "r²SCAN single point with band energies (10 atoms, 784 k-points, bands at 126 k-points, spin-polarised): 17 s on 16 vCPUs (AMD EPYC).", "Together these used 54 vCPU-minutes."]}}